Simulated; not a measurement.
{"formula": "Cu2FeGeS4", "space_group": "I-42m", "property": "refractive index and optical absorption", "method": {"name": "r²SCAN by independent particles, moved to HSE06's gap, without excitons, local fields, phonons or spin–orbit coupling", "program": "dft", "known_error": "We have no test on magnets, and in our tests on 54 other crystals with direct gaps over 1.2 eV, it missed the refractive index measured below the gap by 3% on average."}, "notes": ["HSE06 can open a false gap in a magnetic chalcogenide, pnictide or intermetallic compound of V, Cr, Fe, Co or Ni that is really a metal, or make a real gap far too wide: in one of our tests three times the measured one.", "The onsets share the error of HSE06's gap. In our tests on 44 magnetic insulators of 3d metals, HSE06 missed the measured gap, mostly an edge of absorption, by 0.7 eV on average, and was usually too wide.", "The remaining notes are on the crystal's structure and ground state.", "r²SCAN can choose the wrong magnetic order, or give one to a crystal that really has none."], "caution": "Some of these results are doubtful; see the notes after them.", "structure": {"cell": {"a": 5.313, "c": 10.435}, "sites": [["Cu", "4d", 0, 0.5, 0.25], ["Fe", "2a", 0, 0, 0], ["Ge", "2b", 0, 0, 0.5], ["S", "8i", 0.2453, 0.2453, 0.374]], "relaxed_in": "r²SCAN", "starting_structure": "a measured one from the Crystallography Open Database"}, "values": {"refractive_index_at_long_wavelengths": 2.78, "electronic_permittivity": 7.7, "refractive_index_at_589_nm": 3.18, "refractive_index_at_589_nm_by_polarisation": {"across c": 3.15, "along c": 3.25}, "birefringence_at_long_wavelengths": 0.067, "birefringence_at_589_nm": 0.11, "abbe_number": null, "onset_of_direct_absorption_at_1_per_μm_eV": 2.33, "onset_above_band_gap_eV": 0.39, "onset_of_direct_absorption_at_10_per_μm_eV": 2.46, "direct_absorption_at_589_nm_per_μm": 0, "efficiency_of_an_ideal_solar_cell_0.5_μm_thick_by_direct_absorption_percent": 13.1}, "ground_state": {"method": "r²SCAN", "program": "dft", "energy_above_hull_meV_per_atom": 0, "magnetic_order": "antiferromagnetic"}, "notes_on_the_results": {"notes": ["Every transition is moved up by 1.38 eV, which makes the least direct gap 2.23 eV, as in HSE06. The band gap in HSE06 is 1.94 eV, and without phonons nothing is absorbed between the two.", "The transition across r²SCAN's least direct gap is forbidden or nearly so: its Kane energy 2|p|²/m is under 0.01 eV. No transition at that point up to 3.0 eV higher has a mean Kane energy of 1 eV.", "The polarisations' onsets lie close together: their spread, from where one reaches 1 per μm to where all do, is 0.04 eV.", "Up to 9 eV, the mean ε₂, smoothed, has peaks of 8.8 at 3.1 eV, 7.6 at 3.8 eV, 7.5 at 6.2 eV and 7.3 at 7.4 eV.", "The mean index rises by 0.3969 from 656 to 486 nm, for an Abbe number of 5.5, which doesn't count, since the crystal absorbs at or near those wavelengths.", "Sunlight (AM1.5G) offers 16.0 mA/cm² above the band gap of 1.94 eV, of which a film 500 nm thick on a mirror, with no reflection at its front, absorbs 8.7. With only the radiative loss of a perfect absorber with that gap, a film's efficiency would be 13.1%. That is as uncertain as the absorption near the edge.", "The shift exceeds the gap that it corrects, so the strength of the absorption near the edge is uncertain. Where that absorption is strong, the index is uncertain too, even at long wavelengths. In a magnet one shift for all transitions is crude, and those within an ion's own shell, which colour many such crystals, are missing.", "The order of its spins splits polarisations that the given structure makes alike, so the spread of the onsets is unsure, and the birefringence may owe something to that order.", "The remaining notes are on the crystal's structure and ground state.", "Without a U, the gap in r²SCAN of a compound with moments on an open d shell can be several times too narrow."]}, "run_times": {"this_property": ["HSE06 single point with band energies (16 atoms, 30 k-points, bands at 4 k-points, spin-polarised): 5.2 min on 16 vCPUs (AMD EPYC).", "r²SCAN single point with independent-particle optics, 2 runs (16 atoms, 128 k-points, spin-polarised): 50 s (1 k-point for the optics, 33 empty bands) and 16 min (69 empty bands) on 16 vCPUs.", "Together these used 5.9 vCPU-hours."]}}